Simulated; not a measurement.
{"material": "amorphous Ni₇₄B₂₆", "nominal_atomic_percent": {"B": 26.0, "Ni": 74.0}, "how_its_cells_were_made": "The learned potential PET-MAD-S 1.6 cooled 6 melts of about 100 atoms (starting temperature 2300 to 2700 K) at 64 to 73 K/ps, with its pressure corrected to DFT's, to 45% of their starting temperature, and then to 300 K in a few ps. VASP, in r²SCAN at one k-point, with collinear spin from a ferromagnetic start, then relaxed each glass's atoms and volume at 0 K. So fast a quench leaves more disorder than a real glass has, and the composition may really crystallise or unmix.", "cell": "Number 3 of 6. One cell's values scatter about the glass's.", "atoms_in_the_cell": {"B": 26, "Ni": 74}, "structure": {"method": "A learned potential's quench, relaxed in r²SCAN by VASP.", "cubic_cell_side_angstrom": 9.77, "positions_angstrom": {"B": [[8.09, 7.33, 0.71], [0.38, 1.97, 1.47], [5.91, 3.61, 6.14], [0.6, 8.91, 8.25], [3.32, 6.12, 4.52], [2.9, 7.36, 8.62], [5.13, 1.3, 7.47], [0.0, 2.27, 8.04], [5.36, 3.37, 9.17], [3.28, 9.07, 5.3], [1.78, 8.19, 1.57], [5.44, 6.74, 7.61], [1.31, 4.87, 1.86], [7.42, 5.85, 5.43], [7.9, 9.15, 6.15], [8.67, 4.66, 0.63], [5.26, 6.06, 0.86], [7.4, 1.24, 0.33], [0.34, 6.49, 3.99], [2.69, 3.14, 5.79], [5.82, 2.06, 3.46], [5.19, 8.61, 3.07], [0.36, 1.06, 5.4], [9.08, 3.46, 4.14], [0.77, 5.07, 7.69], [3.13, 1.34, 0.66]], "Ni": [[7.17, 5.7, 1.67], [9.0, 6.04, 9.05], [9.68, 8.51, 0.53], [4.81, 5.29, 8.86], [1.77, 0.48, 1.96], [8.99, 0.54, 8.72], [8.74, 0.69, 1.73], [1.07, 7.04, 7.57], [9.5, 6.25, 1.88], [9.33, 3.69, 2.14], [6.18, 1.54, 5.71], [6.31, 0.44, 2.29], [6.79, 0.14, 7.74], [1.19, 0.97, 7.23], [6.65, 6.83, 9.14], [4.26, 2.16, 2.22], [1.83, 3.25, 7.68], [4.46, 0.5, 4.05], [3.48, 0.93, 8.45], [3.7, 6.78, 6.84], [4.58, 7.69, 4.78], [7.72, 2.02, 3.85], [2.19, 9.06, 9.55], [6.61, 9.19, 4.52], [4.58, 2.97, 4.81], [3.38, 4.4, 3.47], [6.24, 4.13, 3.53], [8.59, 7.52, 4.88], [9.56, 5.59, 5.99], [4.88, 9.31, 6.49], [8.44, 5.31, 3.81], [0.51, 8.3, 3.1], [3.47, 3.11, 9.58], [2.05, 6.43, 2.81], [3.09, 5.08, 1.03], [4.59, 6.25, 2.79], [8.52, 1.41, 6.46], [6.96, 2.69, 1.64], [8.85, 0.03, 4.29], [2.02, 2.99, 1.83], [3.63, 7.34, 0.79], [0.16, 8.91, 6.25], [8.79, 2.62, 0.04], [1.71, 0.05, 4.51], [1.85, 7.38, 5.1], [8.46, 8.11, 7.94], [7.78, 3.77, 5.61], [0.83, 4.26, 9.75], [2.49, 2.25, 4.06], [5.87, 7.83, 1.46], [2.54, 8.84, 7.14], [1.0, 4.53, 3.89], [4.18, 9.61, 1.29], [6.73, 5.21, 7.2], [2.58, 5.35, 8.41], [6.57, 6.78, 3.84], [4.74, 8.35, 8.68], [1.33, 1.71, 9.56], [2.28, 5.03, 5.96], [3.12, 8.46, 3.1], [7.04, 4.39, 9.42], [0.51, 3.01, 5.74], [4.28, 3.31, 7.25], [6.61, 7.52, 6.31], [3.32, 1.29, 6.13], [7.97, 8.23, 2.48], [8.93, 3.95, 7.75], [0.32, 1.86, 3.48], [6.69, 2.67, 7.8], [5.49, 1.44, 9.67], [7.22, 9.1, 0.14], [5.21, 4.17, 1.29], [5.1, 5.34, 5.35], [1.44, 6.68, 0.25]]}}, "density": {"method": "The volume that VASP's r²SCAN gave after the learned potential's quench.", "known_error": "Against 31 measured amorphous metals it was 3% high on average, and its root-mean-square error in a change was 9%.", "g_per_cm3": 8.23}}